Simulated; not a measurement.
{"film": "amorphous CaMgSi₂O₆", "guest": "Li", "charge": "+1", "method": "Plane-wave PAW DFT in our DFT code, at Γ, in fixed periodic cells with one added atom of the guest. Many starts were proposed by a learned potential, and r²SCAN found every structure here, with a cutoff of 330 eV, coarse grids and a held total spin. Energies are single points at those structures, with a free spin and the program's search for lower electronic states, in r²SCAN, r²SCAN+rVV10 and PBEsol at 570 eV, and in HSE06 and DD-PBE0 at 510 eV. (The cutoffs are smooth, and the program's warnings quote their upper ends, 10% higher.) Another method may prefer another site, spin or path than r²SCAN's. DD-PBE0 is PBE0 with 1/ε∞ of exact exchange, here 0.38. A full shell with a wide gap was tested for a magnetic state only in r²SCAN. There is no spin–orbit coupling, and no thermal or zero-point term. A cell's highest filled and lowest empty Kohn–Sham levels are given where they lie at the guest, shifted for its images, which can put them outside the gap.", "cells": "The film is modelled by 6 periodic cells, with no surface, which were chosen from 8 for a low energy, a wide gap and few dangling bonds. First the learned potential PET-MAD-S 1.6 quenched them from the melt at a median rate of about 70 K/ps, with springs to keep hot anions from pairing. r²SCAN, in an earlier build of our DFT code, then aged each by keeping whichever of over 100 local disturbances lowered it, and r²SCAN+rVV10 relaxed it to zero stress. This record uses 2 of them.", "check_against_measurements": "This film and charge haven't been checked. In the method's main check, which it missed, singly charged ions' barriers in SiO₂ and As₂Se₃ were about a quarter too low. Six looser comparisons were from 56% too low to 31% too high, and four disputed or doubtful measurements were missed by factors of 2 to 9.", "known_errors": "Cells' barriers scatter by a median 21% of their mean. A missed chain leaves a barrier too high, and a missed site too low. Searched twice as hard from another seed, 11 barriers under 2.8 eV moved by a mean of 7% (37% at worst). Higher ones are usually too high: 11 moved by a mean of 12% (39% at worst), mostly downwards. The RPA, at r²SCAN's structures, differed from 113 full shells' barriers by a mean of 4%, and VASP's r²SCAN from 14 barriers by 1%. In cells four times as large, 9 barriers at charge +1 moved by a mean of 1.4%, and 3 other saddles weren't found again. Real films have rarer and deeper traps, and other defects, than a few small cells do.", "film_alone": {"atoms_in_a_cell": {"Ca": 11, "Mg": 11, "O": 66, "Si": 22}, "density_g_per_cm3": 2.88, "r²SCAN_permittivity_at_Γ_as_a_median_of_three_cells": {"static": 7.91, "optical": 2.63}, "gap_at_Γ_eV": {"r²SCAN": 4.8, "r²SCAN+rVV10": 4.7, "PBEsol": 4.13, "HSE06": 5.9, "DD-PBE0": 7.95}}, "definitions": "A cell's barrier is the highest top on the lowest chain of hops found that takes the guest from its lowest site to a site at least 10 Å away, and counts from the lowest site. The search, in r²SCAN, pulled the guest from the low sites in many directions, ran elastic bands between some of them, converged the saddles that mattered, and relaxed to both sides of each. The other methods were run only at the first site and r²SCAN's one or two highest tops, so they can miss their own highest. It's that atom's own barrier, with no field and no other defect. The charge is the whole cell's, and the barrier has no correction for its images. The film's strain energy is that of its atoms as they stand, with the guest taken away, over the untouched film. Its lasting change compares the last site with the first, each emptied and relaxed. Two of the film's atoms count as bonded up to 0.33 Å over their covalent radii's sum, unless both are Si, Ge, B or P and they share two or more N, O or C neighbours. A bond is listed as broken or made only if their distance also changes by over 0.5 Å, and a metal's contacts with metals, Si or Ge aren't listed.", "this_charge's_mean_energy_over_the_stablest_at_mid-gap_eV": {"r²SCAN": 0.0, "HSE06": 0.0}, "mean_barrier_eV": {"r²SCAN": 1.11, "r²SCAN+rVV10": 1.11, "PBEsol": 1.03, "HSE06": 1.13, "DD-PBE0": 1.16}, "methods_spread_percent_of_r²SCAN's": 12, "methods_agree_on_the_cells'_order": true, "rates": {"about": "log₁₀ of the rate a second of such a move, from each method's mean barrier, with an assumed prefactor of 10¹³ a second, no field, and the film and the charge unchanged. An error of 0.2 eV is 1.5 powers of ten at 400 °C.", "100 °C": {"r²SCAN": -2.0, "r²SCAN+rVV10": -2.0, "PBEsol": -0.9, "HSE06": -2.3, "DD-PBE0": -2.7, "r²SCAN's_slowest_and_fastest_cells": [-4.3, 0.2]}, "400 °C": {"r²SCAN": 4.7, "r²SCAN+rVV10": 4.7, "PBEsol": 5.3, "HSE06": 4.5, "DD-PBE0": 4.3, "r²SCAN's_slowest_and_fastest_cells": [3.4, 5.9]}}, "by_cell": {"cell 1": {"search": "290 pulls and 9 bands met 78 sites and 23 converged saddles, in 9,101 force calls, of which the last 3,788 gained little or nothing.", "barrier_eV": {"r²SCAN": 1.28, "r²SCAN+rVV10": 1.28, "PBEsol": 1.19, "HSE06": 1.25, "DD-PBE0": 1.24, "RPA on r²SCAN's orbitals, at Γ only, with a screening cutoff of 400 eV": 1.28}, "r²SCAN": {"lowest_site": {"film's_bonds_changed": {"broken": {"Ca–O": 3, "Mg–O": 1}, "made": {"Ca–O": 2}}, "neighbours_Å": "O 1.96, O 1.98, O 2.08, O 2.33", "guest's_Bader_charge_e": 0.91, "cell's_moment_μB": 0, "film's_strain_energy_eV": 1.14, "atoms_within_3.6_Å_of_the_guest_xyz": "O 0.34 -0.02 1.92; O -0.81 0.98 -1.52; O -0.11 -2.07 -0.17; O 1.85 1.41 -0.14; Si -0.45 -2.31 -1.71; Ca 1.54 -2.03 1.44; Si -0.99 0.43 2.73; O 2.72 -1.14 -0.32; Si 2.94 0.40 -0.74; Ca 0.19 2.90 -0.95; Si -1.53 0.21 -2.68; O -1.71 -1.38 -2.30; O -1.75 1.72 2.08; Ca 1.93 1.83 2.11; O 0.34 3.21 1.31; O 0.80 -2.05 -2.73"}, "highest_top": {"distance_from_the_lowest_site_Å": 6.9, "film's_bonds_changed_since_then": {"broken": {"Ca–O": 2}, "made": {"Ca–O": 2}}, "neighbours_Å": "O 1.75, O 1.78, O 2.23, O 2.35, Mg 2.56", "guest's_Bader_charge_e": 0.89, "cell's_moment_μB": 0, "film's_strain_energy_eV": 1.09, "atoms_within_3.6_Å_of_the_guest_xyz": "O -0.17 0.05 1.74; O 0.12 -1.57 -0.83; O 1.67 1.43 -0.31; O -2.22 -0.76 -0.11; Mg 0.38 1.85 -1.73; Si -1.48 -1.93 -0.90; Ca 0.34 2.32 1.42; Si 1.59 -1.75 -1.53; Si 0.34 -1.22 2.57; O -0.85 0.80 -2.73; O 1.71 -0.37 -2.47; O 0.11 -2.65 1.84; O -0.65 3.12 -0.71; Ca -2.47 -0.25 2.13; O 2.66 -1.86 -0.39; O -1.80 -1.79 -2.53"}, "hops": [{"top_eV": 0.28, "neighbours_at_the_top_Å": "O 1.98, O 2.15, O 2.22", "next_site_eV": 0.1, "neighbours_there_Å": "O 2.06, O 2.10, O 2.12, O 2.29, O 2.40", "guest_moves_Å": 2.7, "film's_largest_move_Å": 0.7}, {"top_eV": 0.42, "neighbours_at_the_top_Å": "O 1.95, O 2.04, O 2.08, O 2.19", "next_site_eV": 0.27, "neighbours_there_Å": "O 1.98, O 2.05, O 2.09, O 2.20", "guest_moves_Å": 3.5, "film's_largest_move_Å": 1.6, "lesser_sites_passed": 2}, {"top_eV": 1.19, "neighbours_at_the_top_Å": "O 1.76, O 2.11, O 2.27, Mg 2.39", "next_site_eV": 0.74, "neighbours_there_Å": "O 1.84, O 1.86, O 1.93, O 2.06", "guest_moves_Å": 2.6, "film's_largest_move_Å": 0.3}, {"top_eV": 1.28, "neighbours_at_the_top_Å": "O 1.75, O 1.78, O 2.23, O 2.35, Mg 2.56", "next_site_eV": 0.46, "neighbours_there_Å": "O 2.05, O 2.05, O 2.06, O 2.09", "guest_moves_Å": 3.9, "film's_largest_move_Å": 0.4, "lesser_sites_passed": 1}, {"top_eV": 0.77, "neighbours_at_the_top_Å": "O 2.02, O 2.14, O 2.38, O 2.43, O 2.44", "next_site_eV": 0.74, "neighbours_there_Å": "O 2.06, O 2.06, O 2.23, O 2.23", "guest_moves_Å": 1.2, "film's_largest_move_Å": 0.9}], "film's_bonds_changed_at_the_end": {"broken": {"Ca–O": 2}, "made": {"Ca–O": 3}}, "lasting_change_in_the_film_eV": -0.08}}, "cell 2": {"search": "431 pulls and 20 bands met 58 sites and 27 converged saddles, in 10,285 force calls, of which the last 3,918 gained little or nothing.", "barrier_eV": {"r²SCAN": 0.95, "r²SCAN+rVV10": 0.94, "PBEsol": 0.88, "HSE06": 1.01, "DD-PBE0": 1.07}, "r²SCAN": {"lowest_site": {"film's_bonds_changed": "none", "neighbours_Å": "O 1.94, O 2.09, O 2.15, O 2.34, O 2.40", "guest's_Bader_charge_e": 0.91, "cell's_moment_μB": 0, "film's_strain_energy_eV": 0.71, "atoms_within_3.6_Å_of_the_guest_xyz": "O 1.62 0.87 -0.60; O -0.20 1.87 0.92; O -0.96 -0.44 1.88; O -0.45 -2.27 0.30; O -0.48 0.16 -2.34; Si 1.14 2.24 0.09; Si -1.74 -1.67 1.11; Mg 1.56 0.29 -2.48; O -2.83 -1.19 0.08; Si 0.08 -0.78 3.12; O 1.24 -1.77 2.51; Ca -3.13 0.52 -1.36; Mg -0.33 2.16 2.84"}, "highest_top": {"distance_from_the_lowest_site_Å": 3.4, "film's_bonds_changed_since_then": {"broken": {"Ca–O": 2}, "made": {"Ca–O": 1, "Mg–O": 1}}, "neighbours_Å": "O 1.93, O 2.06, O 2.13, Ca 2.93", "guest's_Bader_charge_e": 0.91, "cell's_moment_μB": 0, "film's_strain_energy_eV": 1.05, "atoms_within_3.6_Å_of_the_guest_xyz": "O -0.61 0.68 1.70; O -0.72 1.23 -1.48; O 1.31 -1.67 0.22; Si 0.75 1.63 -1.97; O 1.59 2.24 -0.74; O -2.14 -1.27 -1.40; Ca -0.98 2.67 0.53; Ca -0.80 -2.80 -0.34; O 1.48 0.30 -2.58; Si 0.25 0.33 3.00; O 1.36 -0.81 2.64; O -1.63 -2.21 1.75; Si 2.09 -1.89 1.70; Si 2.14 -2.26 -1.12; Ca -2.86 -0.13 1.84; O 0.93 -2.56 -2.12; Mg -2.03 0.26 -2.78"}, "hops": [{"top_eV": 0.95, "neighbours_at_the_top_Å": "O 1.93, O 2.06, O 2.13, Ca 2.93", "next_site_eV": 0.71, "neighbours_there_Å": "O 1.83, O 1.95, O 1.95, O 2.28, Ca 2.71, Ca 2.72", "guest_moves_Å": 4.6, "film's_largest_move_Å": 0.5, "lesser_sites_passed": 2}, {"top_eV": 0.83, "neighbours_at_the_top_Å": "O 1.81, O 1.83, O 2.28, Ca 2.89", "next_site_eV": 0.46, "neighbours_there_Å": "O 1.86, O 1.90, O 2.09, O 2.12, Ca 3.24", "guest_moves_Å": 2.4, "film's_largest_move_Å": 1.3, "lesser_sites_passed": 2}, {"top_eV": 0.94, "neighbours_at_the_top_Å": "O 1.74, O 1.92, O 1.95", "next_site_eV": 0.07, "neighbours_there_Å": "O 1.77, O 1.88, O 1.98, O 2.08, O 2.46", "guest_moves_Å": 4.1, "film's_largest_move_Å": 1.6, "lesser_sites_passed": 2}, {"top_eV": 0.83, "neighbours_at_the_top_Å": "O 1.76, O 1.85, O 1.90, O 2.14, O 2.54", "next_site_eV": 0.16, "neighbours_there_Å": "O 1.88, O 1.93, O 2.07, Ca 3.06", "guest_moves_Å": 4.2, "film's_largest_move_Å": 0.4, "lesser_sites_passed": 1}], "film's_bonds_changed_at_the_end": {"broken": {"Ca–O": 1}}, "lasting_change_in_the_film_eV": 0.0}}}, "run_times": ["further relaxations at one charge, in r²SCAN at the searches' cutoff, in our DFT code, 2 runs (111 atoms): 734 to 969 s each on 8 vCPUs (AMD EPYC).", "a stretch of the search for hops, in r²SCAN at the searches' cutoff, in our DFT code, 5 runs (111 atoms): 3,111 to 7,315 s each on 16 vCPUs (AMD EPYC 9755, Intel Xeon, Intel Xeon 6975P-C).", "single points in r²SCAN, with the search for lower states, in our DFT code, 7 runs (110 to 111 atoms): 96 to 633 s each on 8 vCPUs (AMD EPYC, Intel Xeon).", "single points in r²SCAN, then r²SCAN+rVV10, then PBEsol, with the search for lower states, in our DFT code, 6 runs (111 atoms): 107 to 439 s each on 8 vCPUs (AMD EPYC, Intel Xeon).", "single points in HSE06, then DD-PBE0, with the search for lower states, in our DFT code, 6 runs (111 atoms): 15 to 22 s each on one H100.", "relaxations of the film with the guest taken out, in r²SCAN at the searches' cutoff, in our DFT code, 2 runs (110 atoms): 137 to 174 s each on 4 vCPUs (AMD EPYC).", "single point with r²SCAN, then the RPA, in our DFT code, 3 runs (111 atoms): 39 to 43 s each on one H100.", "bands that could complete a lower chain, in r²SCAN at the searches' cutoff, in our DFT code (111 atoms): 37 s on one H100."]}